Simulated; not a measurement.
{"step": "Al(CH3CH(CH2)CH3)2Cl* → Al(CH3CH(CH2)CH3)2* + Cl*", "abbreviations": {"CH3CH(CH2)CH3": "isobutyl, C4H9"}, "face": "Al₃Ta(110)", "about": "Part of a network of reactions for the thermal atomic layer deposition of Al3Ta on itself. The slab was cut from the crystal at rev-vdW-DF2's lattice (a = 3.846, c = 8.550 Å), and is 8.1 Å thick, with its lowest 57% of atoms held and Al outermost. In rev-vdW-DF2 it had the lowest surface energy of 23 endings of 9 low-index faces that aren't polar, each in its smallest cell, at chemical potentials midway between those of the film's equilibria with its two neighbouring solids. In rev-vdW-DF2's tests of this slab with Cl, CO and an adatom, a finer k-mesh than the energies' moved an energy of adsorption by up to 0.01 eV (0.7%), a wider cell (where the site was the same) by 0.01 eV (0.6%), and more held layers by 0.04 eV (2.3%), where the percentages are of those energies' mean size.", "method": "Plane-wave PAW DFT in our DFT code. rev-vdW-DF2 made the structures and vibrations, from starts that learned potentials proposed, and r²SCAN+rVV10, optB88-vdW and RPBE are single points on those structures. optB88-vdW is close kin to rev-vdW-DF2, so their agreement shows little, and RPBE has no dispersion, so it binds large fragments too weakly. A star marks what is adsorbed. Each fragment is alone in its cell on a clean face, where a film that grows is crowded and rough. Energies are electronic, with no zero-point energy unless they say so. The slab is Al88Ta24, with its lowest 64 atoms held, in a cell of 1.86 nm² by 27.5 Å, with a dipole correction. Its k-mesh is 2×2 shifted for structures and 3×3 shifted for energies, which are extrapolated from a Gaussian smearing of 0.2 eV. Each energy had a search for lower electronic states. rev-vdW-DF2's also tested for a magnet, and the other methods have spin only where it found one. Wavenumbers are with the slab held still, so by the reduced mass the stretch of a bond to one of its atoms is too low, by up to about half where that atom is much the lighter. Reactants and products are each at their lowest found, and apart, from runs that aren't among those timed here. Free molecules and solids were relaxed in rev-vdW-DF2 too, in cells and meshes of their own, and each method has one cutoff for them and the slab. Atoms count as bonded within 1.22 times the sum of their covalent radii plus 0.1 Å, and hollows of different stacking aren't told apart.", "search": "The learned potential PET-MAD began 18 scans and 40 guesses with the bonds half made, and refined the lowest, which it also tried at 24 other places. Another learned potential climbed from 32 copies of the lowest tops. DFT tried 4 of the lowest paths, and a lower one may exist. Moves between sites and conformers are taken to be faster than the step. One calculator jumped between all these structures, which is the likely cause of any warning on its trajectory's energy.", "known_errors": ["Against 15 barriers of small molecules on Ru, Rh, Ir and NiAl, derived from measurements (three are those of functionals that match molecular beams, one of them RPBE), the mean absolute error was 0.41 eV (46% of the mean size) in rev-vdW-DF2, 0.50 (55%) in r²SCAN+rVV10, 0.35 (39%) in optB88-vdW and 0.16 (18%) in RPBE. On average rev-vdW-DF2 put the 7 from the gas 0.56 eV (77%) too low, the 5 splittings on the surface 0.29 eV (31%) too low and the 3 recombinations 0.28 eV (22%) too high. In rev-vdW-DF2, 29 differences between them of over 0.2 eV (0.87 on average) were 58% off, and 86% had the right sign. So rev-vdW-DF2 missed our pass mark (0.2 eV and 25%, with differences under 50% off and 85% right in sign). RPBE met it. Trends between faces are barely tested. No measured case had a halogen, a precursor or a large ligand, or was on Mo or a silicide.", "In all 26 whole reactions that were checked against tabulated enthalpies (of metal halides, carbonyls and RuO₄), all four methods put the way from the gaseous precursor to the film too far uphill, by a mean 1.6 to 1.9 eV a molecule (47% to 57% of the mean size). Their spread doesn't show this error, and how it's shared among the steps is unknown.", "A random 162 steps were searched again on PET-MAD alone, about three times as hard and from another seed. In rev-vdW-DF2 its top was over 0.1 eV lower (about 14% of a typical barrier) in 24, and that much higher in 11. Only 10 of the lower ones were converged saddles that lead to the products, and those were at most 0.5 eV lower.", "As a test of the program alone, VASP made r²SCAN+rVV10 single points on the same structures for 1099 steps of smaller fragments without spin. Its barriers differed from our DFT code's by a mean 0.004 eV (0.6% of their mean size), and by at most 0.03."], "outcome": "The top is a saddle that was converged on DFT's forces, with a negative curvature along its mode. DFT relaxations from its two sides gave the structures before and after it. Those could stop at 0.05 eV/Å, so either may be a shelf and no true minimum.", "top_above_the_reactants_eV": {"rev-vdW-DF2": 0.39, "r²SCAN+rVV10": 0.43, "optB88-vdW": 0.37, "RPBE": 0.32, "range": "0.11 eV, 29% of their mean size (0.06 eV without RPBE)"}, "top_above_the_free_molecule_eV": {"rev-vdW-DF2": -1.37, "r²SCAN+rVV10": -1.46, "optB88-vdW": -1.41, "RPBE": 0.08, "range": "1.54 eV, 143% of their mean size (0.09 eV without RPBE)", "signs": "differ, but only by RPBE's"}, "reaction_energy_eV": {"rev-vdW-DF2": 0.37, "r²SCAN+rVV10": 0.46, "optB88-vdW": 0.36, "RPBE": 0.28, "range": "0.18 eV, 49% of their mean size (0.10 eV without RPBE)", "signs": "agree"}, "rates": {"about": "By transition-state theory, at kT/h over the highest in free energy of the top and the two sides, with no tunnelling, diffusion or count of equivalent paths. Where two fragments meet, a constant is per site, and is to be multiplied by both coverages. The adsorbate's atoms vibrate harmonically on a rigid slab, with imaginary modes and those under 50 cm⁻¹ raised to that, which understates the entropy of what is loosely bound.", "°C": [200, 300, 400], "forward": {"rev-vdW-DF2_zero_point_change_to_the_top_eV": -0.01, "rev-vdW-DF2_prefactor_over_the_top_at_300_°C_per_s": "3.5e+12", "log10_rate_constant_per_s": {"rev-vdW-DF2": [8.5, 9.2, 9.7], "r²SCAN+rVV10": [8.1, 8.9, 9.4], "optB88-vdW": [8.7, 9.4, 9.9], "RPBE": [9.2, 9.8, 10.2], "range": [1.1, 0.9, 0.8], "range_without_RPBE": [0.6, 0.5, 0.5]}}, "backward": {"rev-vdW-DF2_zero_point_change_to_the_top_eV": 0.0, "rev-vdW-DF2_prefactor_over_the_top_at_300_°C_per_s": "6.4e+11", "log10_rate_constant_per_s": {"rev-vdW-DF2": [11.6, 11.6, 11.7], "r²SCAN+rVV10": [12.2, 12.1, 12.1], "optB88-vdW": [11.6, 11.7, 11.7], "RPBE": [11.4, 11.4, 11.5], "range": [0.8, 0.7, 0.6], "range_without_RPBE": [0.6, 0.5, 0.4]}}, "from_the_gas": {"about": "Of an ideal gas that is trapped at every collision, and then either leaves or takes this step, on 15 sites a nm².", "collisions_per_site_and_s_at_10_Pa": [6100.0, 5500.0, 5100.0], "log10_chance_per_collision": {"rev-vdW-DF2": [0.0, 0.0, 0.0], "r²SCAN+rVV10": [0.0, 0.0, 0.0], "optB88-vdW": [0.0, 0.0, 0.0], "RPBE": [-7.5, -7.2, -7.0], "range": [7.5, 7.2, 7.0], "range_without_RPBE": [0.0, 0.0, 0.0]}}}, "in_rev-vdW-DF2": {"apart": {"Al(CH3CH(CH2)CH3)2Cl*": "Al to 2 Al and 1 Ta; C to 1 Al; Cl to 1 Al", "Al(CH3CH(CH2)CH3)2*": "Al to 3 Al and 1 Ta", "Cl*": "Cl to 2 Al"}, "along_the_path": {"before": {"eV_against_the_top_on_the_structures_mesh": -0.33, "parting_Al1–Cl28_Å": 2.38, "bonded": "Al to 3 Al and 1 Ta; C to 1 Al; Cl to 1 Al"}, "top": {"eV_against_the_top_on_the_structures_mesh": 0.0, "parting_Al1–Cl28_Å": 3.85, "bonded": "Al to 3 Al and 1 Ta; C to 1 Al; Cl to 1 Al"}, "after": {"eV_against_the_top_on_the_structures_mesh": -0.03, "parting_Al1–Cl28_Å": 4.9, "bonded": "Al to 3 Al and 1 Ta; C to 1 Al; Cl to 1 Al"}}, "at_the_top": {"bonds_to_the_slab_Å": {"Al1–Al(s)": [2.62, 2.95, 3.14], "Al1–Ta(s)": [2.74], "C15–Al(s)": [2.26], "Cl28–Al(s)": [2.25]}, "own_bonds_Å": {"Al1–C2": 2.0, "C2–C5": 1.53, "C5–C7": 1.53, "C5–C11": 1.53, "Al1–C15": 2.19, "C15–C18": 1.55, "C18–C20": 1.53, "C18–C24": 1.53}, "bader_charge_e": -1.11, "bader_charges_e": {"Al1": 1.33, "C2": -0.66, "C5": 0.08, "C7": 0.02, "C11": 0.02, "C15": -0.85, "C18": 0.07, "C20": 0.01, "C24": 0.03, "Cl28": -0.83}, "work_function_eV": {"clean": 4.01, "with_it": 3.94}, "d_band_centre_of_the_bonded_atoms_when_clean_eV": 0.47, "largest_move_of_a_slab_atom_Å": 0.17, "wavenumbers_cm-1": "20i 33 46 52 59 65 74 84 104 113 134 143 193 214 216 231 249 252 261 281 315 349 372 387 414 434 495 523 583 642 801 811 877 899 924 940 941 945 990 996 1041 1056 1124 1137 1159 1163 1167 1178 1252 1259 1286 1298 1347 1347 1365 1366 1374 1386 1427 1430 1433 1436 1445 1447 1449 1455 2575 2814 2820 2870 2878 2917 2923 2927 2932 2963 2980 2988 2989 2992 2993 2998 2998 3027", "structure_Å": "Al1 0.00 0.00 1.52; C2 0.37 -1.15 3.11; H3 0.04 -0.65 4.03; H4 1.48 -1.13 3.14; C5 -0.11 -2.60 3.11; H6 -0.08 -2.99 2.05; C7 0.80 -3.55 3.88; H8 0.83 -3.26 4.95; H9 1.84 -3.50 3.49; H10 0.45 -4.59 3.82; C11 -1.57 -2.72 3.56; H12 -2.24 -2.07 2.98; H13 -1.66 -2.43 4.61; H14 -1.93 -3.76 3.46; C15 0.26 2.00 2.36; H16 0.93 1.49 3.09; H17 0.95 2.81 2.02; C18 -0.92 2.67 3.11; H19 -1.80 2.71 2.43; C20 -0.57 4.11 3.51; H21 -0.30 4.71 2.63; H22 -1.42 4.60 4.01; H23 0.28 4.12 4.20; C24 -1.35 1.87 4.34; H25 -0.52 1.81 5.07; H26 -1.67 0.85 4.08; H27 -2.20 2.36 4.84; Cl28 -3.76 0.26 2.29; Ta(s) 0.01 -0.42 -1.19; Al(s) 0.27 2.19 0.10; Al(s) 2.47 0.41 -0.04; Al(s) -2.40 -1.29 -0.04; Al(s) -4.50 0.45 0.17"}}, "notes": ["Whatever has over nine atoms other than H is in a wider cell than the rest. Each energy is taken against its own cell's clean slab.", "No barrier was sought between the gas and its adsorbed state.", "In r²SCAN+rVV10 the top lies below the reactants or the products, so the barrier is only the rise to the higher of those."], "doubts": ["Some of these results are doubtful; see the notes after them."], "notes_on_the_results": {"doubts": ["Al(CH3CH(CH2)CH3)2Cl* has a pose 0.11 eV lower in rev-vdW-DF2 that counts as broken, though its Al–C distance is only 2.76 Å, so its energy depends on where a bond is taken to end."]}, "run_times": ["a search for a fragment's poses with the learned potential PET-MAD (140 atoms): 1,239 s on 16 vCPUs (AMD EPYC).", "a search for a step's saddles with the learned potential PET-MAD (140 atoms): 1,666 s on 16 vCPUs (AMD EPYC).", "rev-vdW-DF2 search for a saddle and its ends in our DFT code, with the learned potential PET-MAD choosing the steps, 2 runs (140 atoms): 822 to 1,122 s each on 16 vCPUs (AMD EPYC).", "rev-vdW-DF2 relaxation of a slab in our DFT code (112 atoms): 74 s on 16 vCPUs (AMD EPYC).", "rev-vdW-DF2 single point on a slab in our DFT code, with a search for lower electronic states, 3 runs (112 to 140 atoms): 42 to 577 s each on 16 vCPUs (AMD EPYC).", "r²SCAN+rVV10 single point on a slab in our DFT code, with a search for lower electronic states, 2 runs (112 to 140 atoms): 257 to 522 s each on 16 vCPUs (AMD EPYC, Intel Xeon).", "optB88-vdW single point on a slab in our DFT code, with a search for lower electronic states, 2 runs (112 to 140 atoms): 103 to 269 s each on 16 vCPUs (AMD EPYC, Intel Xeon).", "RPBE single point on a slab in our DFT code, with a search for lower electronic states, 2 runs (112 to 140 atoms): 89 to 94 s each on 16 vCPUs (AMD EPYC, Intel Xeon).", "searches for saddles and their ends with a learned potential, and not DFT (140 atoms): 30 s on one shared H100.", "rev-vdW-DF2 force constants of an adsorbate by finite differences in our DFT code, 5 runs (140 atoms): 943 to 1,884 s each on 16 vCPUs (AMD EPYC, Intel Xeon)."]}